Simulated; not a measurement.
{"material": "amorphous In₀.₆Nb₀.₄O₁.₉ on 4H-SiC", "family": "amorphous insulators on GaN and silicon carbide", "design": {"channel": "4H-SiC", "host": "In", "guest": "Nb", "share": 0.4, "nitrogen": 0}, "what": "one periodic stack of amorphous In₀.₆Nb₀.₄O₁.₉ and 4H-SiC(0001), with two interfaces", "formula": "In20Nb14C120H24O77Si120", "method": "Quenched from the melt with the learned potential PET-MAD, and partly relaxed in r²SCAN with the channel's inner planes held. The barriers use this stack's line-up, HSE06 edges for the channel, and dielectric-dependent PBE0 edges for the vibrating glass. The channel is two mirrored halves, whose backs are capped with hydrogen and face each other across a gap.", "check_against_measurements": {"summary": "Barriers for holes were compared with 18 photoemission values from three groups, mostly of simple oxides on GaN. A change of insulator within one group's values was 0.63 eV off, against 1.03 eV for predicting no change, but among the metal oxides alone it was hardly better than predicting no change. Barriers for electrons failed the same check (1.6 eV off, no better than no change), and oxynitrides, the interface's own dipole and the other properties are unchecked.", "properties": {"barrier for holes": {"bar": "missed, with an error in a change of 0.63 eV, where 0.5 was allowed and predicting no change gives 1.03", "least_change_taken_as_resolved": "0.65 eV"}}, "failed": {"barrier for electrons": "an error in a change of 1.63 eV, against a bar of 0.50 and 1.60 for predicting no change"}}, "known_limit": "Against 12 measured cases on GaN and SiC, ten of this method's conduction edges were within about 0.8 eV, as often high as low. MgO's was about 3 eV too low, and that of an oxide of Al and Ti 1.5 eV too high. So a change in the barrier for electrons between insulators was no better than predicting none.", "caveats": ["By our own rule, a cell is partly crystallised if its cations' strongest Bragg peak is over half a perfect crystal's. Glassy ones have 0.15 to 0.4 of it, and some lie between.", "The hybrid's gaps of these glasses can miss those of real films by about 2 eV either way. Silica's is 9.9 eV against a measured 8.9 (Afanas'ev and Stesmans, 2000), and MgO's barriers on GaN are 2.3 eV for holes and 0.1 for electrons, against a measured 1.2 and 2.8 (Supardan and colleagues, 2019)."], "quench_ps": 13.8, "partly_crystallised": false, "strongest_bragg_peak_of_the_cations": 0.216, "barriers_ev": {"electrons": -0.982, "holes": 2.174}, "r2scan_gap_at_one_k_point_ev": 1.528, "largest_force_left_ev_angstrom": 0.142, "structure_from_learned_potential": {"lattice_angstrom": [[9.228, 5.328, 0.0], [-9.228, 5.328, 0.0], [0.0, 0.0, 45.621]], "sites_fractional": [["Si", 0.0013, 0.5042, 0.599], ["Si", 0.1647, 0.8351, 0.6021], ["Si", 0.9982, 0.9999, 0.6021], ["Si", 0.1665, 0.3315, 0.6002], ["Si", 0.3329, 0.67, 0.6011], ["Si", 0.3314, 0.1682, 0.6023], ["Si", 0.5014, 0.5021, 0.6024], ["Si", 0.6619, 0.8334, 0.6014], ["Si", 0.4975, 0.9981, 0.6017], ["Si", 0.6664, 0.3359, 0.6008], ["Si", 0.8323, 0.6723, 0.5999], ["Si", 0.8292, 0.1669, 0.6009], ["C", 0.1676, 0.67, 0.5867], ["C", 0.3329, 0.002, 0.5882], ["C", 0.1655, 0.1656, 0.587], ["C", 0.3336, 0.5014, 0.5881], ["C", 0.4986, 0.8345, 0.5866], ["C", 0.4988, 0.3346, 0.5878], ["C", 0.6641, 0.6686, 0.587], ["C", 0.8306, 0.0, 0.588], ["C", 0.6635, 0.1671, 0.5874], ["C", 0.8325, 0.503, 0.5868], ["C", 0.9997, 0.8357, 0.5868], ["C", 0.9991, 0.3336, 0.587], ["Si", 0.1672, 0.6677, 0.5456], ["Si", 0.3332, 0.0005, 0.5463], ["Si", 0.1665, 0.166, 0.5458], ["Si", 0.3337, 0.5004, 0.5461], ["Si", 0.4998, 0.8336, 0.5456], ["Si", 0.4995, 0.3334, 0.5461], ["Si", 0.6659, 0.667, 0.5457], ["Si", 0.8328, 0.9997, 0.5462], ["Si", 0.6657, 0.1664, 0.5459], ["Si", 0.833, 0.5005, 0.5455], ["Si", 0.0002, 0.834, 0.5458], ["Si", 0.9998, 0.333, 0.5456], ["C", 0.1667, 0.5, 0.5318], ["C", 0.3333, 0.8333, 0.5318], ["C", 0.1667, 1.0, 0.5318], ["C", 0.3333, 0.3333, 0.5318], ["C", 0.5, 0.6667, 0.5318], ["C", 0.5, 0.1667, 0.5318], ["C", 0.6667, 0.5, 0.5318], ["C", 0.8333, 0.8333, 0.5318], ["C", 0.6667, 1.0, 0.5318], ["C", 0.8333, 0.3333, 0.5318], ["C", 0.0, 0.6667, 0.5318], ["C", 0.0, 0.1667, 0.5318], ["Si", 0.1667, 0.5, 0.4903], ["Si", 0.3333, 0.8333, 0.4903], ["Si", 0.1667, 1.0, 0.4903], ["Si", 0.3333, 0.3333, 0.4903], ["Si", 0.5, 0.6667, 0.4903], ["Si", 0.5, 0.1667, 0.4903], ["Si", 0.6667, 0.5, 0.4903], ["Si", 0.8333, 0.8333, 0.4903], ["Si", 0.6667, 1.0, 0.4903], ["Si", 0.8333, 0.3333, 0.4903], ["Si", 0.0, 0.6667, 0.4903], ["Si", 0.0, 0.1667, 0.4903], ["C", 0.1667, 0.6667, 0.4765], ["C", 0.3333, 0.0, 0.4765], ["C", 0.1667, 0.1667, 0.4765], ["C", 0.3333, 0.5, 0.4765], ["C", 0.5, 0.8333, 0.4765], ["C", 0.5, 0.3333, 0.4765], ["C", 0.6667, 0.6667, 0.4765], ["C", 0.8333, 0.0, 0.4765], ["C", 0.6667, 0.1667, 0.4765], ["C", 0.8333, 0.5, 0.4765], ["C", 0.0, 0.8333, 0.4765], ["C", 0.0, 0.3333, 0.4765], ["Si", 0.1667, 0.6667, 0.4351], ["Si", 0.3333, 0.0, 0.4351], ["Si", 0.1667, 0.1667, 0.4351], ["Si", 0.3333, 0.5, 0.4351], ["Si", 0.5, 0.8333, 0.4351], ["Si", 0.5, 0.3333, 0.4351], ["Si", 0.6667, 0.6667, 0.4351], ["Si", 0.8333, 0.0, 0.4351], ["Si", 0.6667, 0.1667, 0.4351], ["Si", 0.8333, 0.5, 0.4351], ["Si", 0.0, 0.8333, 0.4351], ["Si", 0.0, 0.3333, 0.4351], ["C", 1.0, 0.5, 0.4214], ["C", 0.1667, 0.8333, 0.4214], ["C", 0.0, 0.0, 0.4214], ["C", 0.1667, 0.3333, 0.4214], ["C", 0.3333, 0.6667, 0.4214], ["C", 0.3333, 0.1667, 0.4214], ["C", 0.5, 0.5, 0.4214], ["C", 0.6667, 0.8333, 0.4214], ["C", 0.5, 1.0, 0.4214], ["C", 0.6667, 0.3333, 0.4214], ["C", 0.8333, 0.6667, 0.4214], ["C", 0.8333, 0.1667, 0.4214], ["Si", 1.0, 0.5, 0.3799], ["Si", 0.1667, 0.8333, 0.3799], ["Si", 0.0, 0.0, 0.3799], ["Si", 0.1667, 0.3333, 0.3799], ["Si", 0.3333, 0.6667, 0.3799], ["Si", 0.3333, 0.1667, 0.3799], ["Si", 0.5, 0.5, 0.3799], ["Si", 0.6667, 0.8333, 0.3799], ["Si", 0.5, 1.0, 0.3799], ["Si", 0.6667, 0.3333, 0.3799], ["Si", 0.8333, 0.6667, 0.3799], ["Si", 0.8333, 0.1667, 0.3799], ["C", 0.1667, 0.6667, 0.3661], ["C", 0.3333, 0.0, 0.3661], ["C", 0.1667, 0.1667, 0.3661], ["C", 0.3333, 0.5, 0.3661], ["C", 0.5, 0.8333, 0.3661], ["C", 0.5, 0.3333, 0.3661], ["C", 0.6667, 0.6667, 0.3661], ["C", 0.8333, 0.0, 0.3661], ["C", 0.6667, 0.1667, 0.3661], ["C", 0.8333, 0.5, 0.3661], ["C", 0.0, 0.8333, 0.3661], ["C", 0.0, 0.3333, 0.3661], ["H", 0.1667, 0.6667, 0.3427], ["H", 0.3333, 0.0, 0.3427], ["H", 0.1667, 0.1667, 0.3427], ["H", 0.3333, 0.5, 0.3427], ["H", 0.5, 0.8333, 0.3427], ["H", 0.5, 0.3333, 0.3427], ["H", 0.6667, 0.6667, 0.3427], ["H", 0.8333, 0.0, 0.3427], ["H", 0.6667, 0.1667, 0.3427], ["H", 0.8333, 0.5, 0.3427], ["H", 0.0, 0.8333, 0.3427], ["H", 0.0, 0.3333, 0.3427], ["Si", 0.9992, 0.4997, 1.0], ["Si", 0.1656, 0.8372, 0.9991], ["Si", 0.9989, 0.9997, 0.9992], ["Si", 0.1665, 0.3375, 0.9999], ["Si", 0.3327, 0.669, 0.0002], ["Si", 0.3317, 0.1691, 0.9995], ["Si", 0.4988, 0.5017, 0.001], ["Si", 0.6675, 0.8357, 0.0012], ["Si", 0.4989, 0.0018, 1.0], ["Si", 0.6684, 0.3396, 0.9994], ["Si", 0.8363, 0.6704, 0.9986], ["Si", 0.8357, 0.1687, 1.0], ["C", 0.1653, 0.6691, 0.0129], ["C", 0.3327, 0.0019, 0.0136], ["C", 0.1647, 0.1685, 0.0128], ["C", 0.3325, 0.5022, 0.0144], ["C", 0.4998, 0.8358, 0.0138], ["C", 0.5002, 0.335, 0.0137], ["C", 0.668, 0.668, 0.0133], ["C", 0.8347, 0.0026, 0.0141], ["C", 0.6678, 0.1701, 0.0126], ["C", 0.8341, 0.5032, 0.0133], ["C", 0.9999, 0.8355, 0.0137], ["C", 0.9998, 0.3344, 0.0141], ["Si", 0.1662, 0.6673, 0.0548], ["Si", 0.333, 0.0002, 0.0549], ["Si", 0.1661, 0.1668, 0.0547], ["Si", 0.333, 0.5002, 0.0554], ["Si", 0.4997, 0.8338, 0.0552], ["Si", 0.5001, 0.3334, 0.055], ["Si", 0.6672, 0.6668, 0.055], ["Si", 0.834, 0.0007, 0.0553], ["Si", 0.6669, 0.1674, 0.0547], ["Si", 0.8334, 0.5007, 0.0549], ["Si", 0.0, 0.8337, 0.0549], ["Si", 0.9999, 0.3333, 0.0553], ["C", 0.1667, 0.5, 0.0689], ["C", 0.3333, 0.8333, 0.0689], ["C", 0.1667, 1.0, 0.0689], ["C", 0.3333, 0.3333, 0.0689], ["C", 0.5, 0.6667, 0.0689], ["C", 0.5, 0.1667, 0.0689], ["C", 0.6667, 0.5, 0.0689], ["C", 0.8333, 0.8333, 0.0689], ["C", 0.6667, 1.0, 0.0689], ["C", 0.8333, 0.3333, 0.0689], ["C", 0.0, 0.6667, 0.0689], ["C", 0.0, 0.1667, 0.0689], ["Si", 0.1667, 0.5, 0.1104], ["Si", 0.3333, 0.8333, 0.1104], ["Si", 0.1667, 1.0, 0.1104], ["Si", 0.3333, 0.3333, 0.1104], ["Si", 0.5, 0.6667, 0.1104], ["Si", 0.5, 0.1667, 0.1104], ["Si", 0.6667, 0.5, 0.1104], ["Si", 0.8333, 0.8333, 0.1104], ["Si", 0.6667, 1.0, 0.1104], ["Si", 0.8333, 0.3333, 0.1104], ["Si", 0.0, 0.6667, 0.1104], ["Si", 0.0, 0.1667, 0.1104], ["C", 0.1667, 0.6667, 0.1242], ["C", 0.3333, 0.0, 0.1242], ["C", 0.1667, 0.1667, 0.1242], ["C", 0.3333, 0.5, 0.1242], ["C", 0.5, 0.8333, 0.1242], ["C", 0.5, 0.3333, 0.1242], ["C", 0.6667, 0.6667, 0.1242], ["C", 0.8333, 0.0, 0.1242], ["C", 0.6667, 0.1667, 0.1242], ["C", 0.8333, 0.5, 0.1242], ["C", 0.0, 0.8333, 0.1242], ["C", 0.0, 0.3333, 0.1242], ["Si", 0.1667, 0.6667, 0.1656], ["Si", 0.3333, 0.0, 0.1656], ["Si", 0.1667, 0.1667, 0.1656], ["Si", 0.3333, 0.5, 0.1656], ["Si", 0.5, 0.8333, 0.1656], ["Si", 0.5, 0.3333, 0.1656], ["Si", 0.6667, 0.6667, 0.1656], ["Si", 0.8333, 0.0, 0.1656], ["Si", 0.6667, 0.1667, 0.1656], ["Si", 0.8333, 0.5, 0.1656], ["Si", 0.0, 0.8333, 0.1656], ["Si", 0.0, 0.3333, 0.1656], ["C", 1.0, 0.5, 0.1793], ["C", 0.1667, 0.8333, 0.1793], ["C", 0.0, 0.0, 0.1793], ["C", 0.1667, 0.3333, 0.1793], ["C", 0.3333, 0.6667, 0.1793], ["C", 0.3333, 0.1667, 0.1793], ["C", 0.5, 0.5, 0.1793], ["C", 0.6667, 0.8333, 0.1793], ["C", 0.5, 1.0, 0.1793], ["C", 0.6667, 0.3333, 0.1793], ["C", 0.8333, 0.6667, 0.1793], ["C", 0.8333, 0.1667, 0.1793], ["Si", 1.0, 0.5, 0.2208], ["Si", 0.1667, 0.8333, 0.2208], ["Si", 0.0, 0.0, 0.2208], ["Si", 0.1667, 0.3333, 0.2208], ["Si", 0.3333, 0.6667, 0.2208], ["Si", 0.3333, 0.1667, 0.2208], ["Si", 0.5, 0.5, 0.2208], ["Si", 0.6667, 0.8333, 0.2208], ["Si", 0.5, 1.0, 0.2208], ["Si", 0.6667, 0.3333, 0.2208], ["Si", 0.8333, 0.6667, 0.2208], ["Si", 0.8333, 0.1667, 0.2208], ["C", 0.1667, 0.6667, 0.2346], ["C", 0.3333, 0.0, 0.2346], ["C", 0.1667, 0.1667, 0.2346], ["C", 0.3333, 0.5, 0.2346], ["C", 0.5, 0.8333, 0.2346], ["C", 0.5, 0.3333, 0.2346], ["C", 0.6667, 0.6667, 0.2346], ["C", 0.8333, 0.0, 0.2346], ["C", 0.6667, 0.1667, 0.2346], ["C", 0.8333, 0.5, 0.2346], ["C", 0.0, 0.8333, 0.2346], ["C", 0.0, 0.3333, 0.2346], ["H", 0.1667, 0.6667, 0.258], ["H", 0.3333, 0.0, 0.258], ["H", 0.1667, 0.1667, 0.258], ["H", 0.3333, 0.5, 0.258], ["H", 0.5, 0.8333, 0.258], ["H", 0.5, 0.3333, 0.258], ["H", 0.6667, 0.6667, 0.258], ["H", 0.8333, 0.0, 0.258], ["H", 0.6667, 0.1667, 0.258], ["H", 0.8333, 0.5, 0.258], ["H", 0.0, 0.8333, 0.258], ["H", 0.0, 0.3333, 0.258], ["O", 0.7882, 0.8257, 0.708], ["Nb", 0.5176, 0.0223, 0.7653], ["O", 0.6431, 0.8249, 0.6376], ["Nb", 0.9723, 0.7286, 0.7954], ["O", 0.3599, 0.0208, 0.7495], ["In", 0.6527, 0.1573, 0.6671], ["O", 0.8851, 0.9024, 0.9108], ["O", 0.804, 0.1985, 0.7333], ["O", 0.8493, 0.1676, 0.9632], ["O", 0.1577, 0.4681, 0.9137], ["O", 0.7932, 0.7916, 0.7938], ["O", 0.9682, 0.7905, 0.7518], ["Nb", 0.9441, 0.383, 0.7241], ["O", 0.0599, 0.1368, 0.8379], ["O", 0.3282, 0.1774, 0.6384], ["O", 0.2139, 0.4382, 0.8007], ["Nb", 0.5244, 0.4711, 0.8797], ["Nb", 0.4646, 0.8104, 0.6683], ["O", 0.6307, 0.9336, 0.7467], ["O", 0.0077, 0.8014, 0.8346], ["O", 0.3364, 0.6683, 0.9646], ["O", 0.1959, 0.6551, 0.8449], ["O", 0.1595, 0.847, 0.9631], ["O", 0.3943, 0.2727, 0.8595], ["O", 0.1707, 0.9854, 0.9052], ["O", 0.9745, 0.6918, 0.6926], ["O", 0.976, 0.7005, 0.9094], ["O", 0.8765, 0.5013, 0.7383], ["In", 0.1913, 0.0713, 0.7449], ["O", 0.4921, 0.6406, 0.7982], ["O", 0.1108, 0.4115, 0.7433], ["O", 0.6638, 0.5851, 0.7473], ["O", 0.1294, 0.0266, 0.7891], ["O", 0.3995, 0.5861, 0.7466], ["In", 0.6404, 0.3635, 0.8122], ["O", 0.6722, 0.3423, 0.6372], ["O", 0.6328, 0.2247, 0.8467], ["O", 0.1688, 0.3567, 0.9637], ["O", 0.6783, 0.8507, 0.9656], ["O", 0.1336, 0.4826, 0.6931], ["In", 0.0079, 0.3398, 0.6584], ["Nb", 0.48, 0.1529, 0.8715], ["O", 0.8265, 0.6775, 0.6357], ["O", 0.7735, 0.9333, 0.8408], ["O", 0.4767, 0.0496, 0.9054], ["O", 0.003, 0.507, 0.635], ["Nb", 0.8205, 0.0212, 0.7178], ["O", 0.4559, 0.6505, 0.6895], ["In", 0.6531, 0.713, 0.8319], ["Nb", 0.8346, 0.6532, 0.7261], ["Nb", 0.9817, 0.3496, 0.9326], ["O", 0.4974, 0.0071, 0.9639], ["O", 0.6686, 0.3487, 0.9631], ["Nb", 0.3553, 0.4381, 0.7797], ["O", 0.4587, 0.5939, 0.86], ["O", 0.6464, 0.5171, 0.8442], ["O", 0.3276, 0.1724, 0.9641], ["In", 0.4283, 0.8504, 0.9304], ["O", 0.9233, 0.0395, 0.7526], ["O", 0.1558, 0.0253, 0.7007], ["O", 0.8512, 0.3549, 0.6844], ["O", 0.9892, 0.4785, 0.9644], ["In", 0.1465, 0.8066, 0.8681], ["O", 0.1267, 0.7077, 0.7865], ["O", 0.3565, 0.3909, 0.9084], ["O", 0.9864, 0.9862, 0.963], ["O", 0.6545, 0.9541, 0.9143], ["O", 0.2651, 0.7715, 0.8996], ["In", 0.784, 0.521, 0.929], ["O", 0.8496, 0.678, 0.9628], ["In", 0.1716, 0.8634, 0.6803], ["O", 0.8239, 0.1758, 0.6369], ["O", 0.6493, 0.9713, 0.6875], ["In", 0.624, 0.7473, 0.7606], ["In", 0.1451, 0.1466, 0.6656], ["O", 0.8544, 0.3808, 0.9131], ["Nb", 0.3446, 0.4979, 0.9386], ["O", 0.163, 0.3214, 0.6364], ["In", 0.4905, 0.1852, 0.9398], ["In", 0.2934, 0.6146, 0.8792], ["Nb", 0.0431, 0.8677, 0.9318], ["In", 0.8542, 0.5312, 0.6609], ["O", 0.6896, 0.534, 0.6887], ["O", 0.3388, 0.8328, 0.6911], ["O", 0.9965, 0.9976, 0.6375], ["Nb", 0.8036, 0.9871, 0.9365], ["O", 0.4446, 0.8824, 0.7936], ["O", 0.5622, 0.3188, 0.9015], ["O", 0.6162, 0.1958, 0.7842], ["O", 0.6653, 0.5908, 0.905], ["O", 0.4219, 0.3254, 0.8], ["O", 0.1606, 0.8314, 0.637], ["In", 0.6782, 0.6973, 0.6663], ["In", 0.4948, 0.3421, 0.6682], ["O", 0.5021, 0.9864, 0.6378], ["O", 0.4852, 0.5005, 0.9651], ["In", 0.2512, 0.1403, 0.8259], ["O", 0.515, 0.5067, 0.6384], ["O", 0.9429, 0.1698, 0.9113], ["Nb", 0.2804, 0.4658, 0.7142], ["O", 0.5156, 0.1931, 0.691], ["O", 0.9708, 0.1608, 0.6929], ["O", 0.2809, 0.3091, 0.7462], ["O", 0.8305, 0.5409, 0.7987], ["In", 0.9274, 0.0141, 0.8012], ["O", 0.4421, 0.6668, 0.9163], ["In", 0.924, 0.0415, 0.8734], ["O", 0.3079, 0.3438, 0.6892], ["O", 0.3159, 0.0069, 0.8489], ["O", 0.343, 0.6869, 0.6368], ["In", 0.2837, 0.6721, 0.8044]]}, "structure_after_r2scan": {"lattice_angstrom": [[9.228, 5.328, 0.0], [-9.228, 5.328, 0.0], [0.0, 0.0, 45.621]], "sites_fractional": [["Si", 0.0016, 0.5012, 0.5997], ["Si", 0.1645, 0.8328, 0.602], ["Si", 0.9972, 0.9977, 0.602], ["Si", 0.1659, 0.3289, 0.6006], ["Si", 0.3322, 0.6667, 0.6002], ["Si", 0.3309, 0.1657, 0.6018], ["Si", 0.5014, 0.4995, 0.6019], ["Si", 0.663, 0.8324, 0.6005], ["Si", 0.4978, 0.9957, 0.601], ["Si", 0.6655, 0.3331, 0.6005], ["Si", 0.8331, 0.6694, 0.5999], ["Si", 0.8301, 0.1655, 0.601], ["C", 0.1664, 0.6674, 0.5869], ["C", 0.3325, 0.9996, 0.5882], ["C", 0.1649, 0.1636, 0.5871], ["C", 0.333, 0.4984, 0.5881], ["C", 0.4981, 0.8321, 0.5862], ["C", 0.4986, 0.3322, 0.5876], ["C", 0.6653, 0.6666, 0.587], ["C", 0.8313, 0.9993, 0.5877], ["C", 0.6639, 0.1652, 0.5874], ["C", 0.833, 0.5004, 0.5872], ["C", 0.9995, 0.8337, 0.587], ["C", 0.9996, 0.3321, 0.5873], ["Si", 0.1667, 0.6672, 0.5456], ["Si", 0.3331, 0.9999, 0.5462], ["Si", 0.1662, 0.1657, 0.5458], ["Si", 0.3335, 0.4996, 0.546], ["Si", 0.4996, 0.8332, 0.5453], ["Si", 0.4994, 0.3329, 0.5459], ["Si", 0.6662, 0.6666, 0.5456], ["Si", 0.8331, 0.9998, 0.546], ["Si", 0.6658, 0.1661, 0.5458], ["Si", 0.8333, 0.5002, 0.5455], ["Si", 0.0002, 0.8337, 0.5458], ["Si", 0.0, 0.3329, 0.5457], ["C", 0.1667, 0.5, 0.5318], ["C", 0.3333, 0.8333, 0.5318], ["C", 0.1667, 1.0, 0.5318], ["C", 0.3333, 0.3333, 0.5318], ["C", 0.5, 0.6667, 0.5318], ["C", 0.5, 0.1667, 0.5318], ["C", 0.6667, 0.5, 0.5318], ["C", 0.8333, 0.8333, 0.5318], ["C", 0.6667, 1.0, 0.5318], ["C", 0.8333, 0.3333, 0.5318], ["C", 0.0, 0.6667, 0.5318], ["C", 0.0, 0.1667, 0.5318], ["Si", 0.1667, 0.5, 0.4903], ["Si", 0.3333, 0.8333, 0.4903], ["Si", 0.1667, 1.0, 0.4903], ["Si", 0.3333, 0.3333, 0.4903], ["Si", 0.5, 0.6667, 0.4903], ["Si", 0.5, 0.1667, 0.4903], ["Si", 0.6667, 0.5, 0.4903], ["Si", 0.8333, 0.8333, 0.4903], ["Si", 0.6667, 1.0, 0.4903], ["Si", 0.8333, 0.3333, 0.4903], ["Si", 0.0, 0.6667, 0.4903], ["Si", 0.0, 0.1667, 0.4903], ["C", 0.1667, 0.6667, 0.4765], ["C", 0.3333, 0.0, 0.4765], ["C", 0.1667, 0.1667, 0.4765], ["C", 0.3333, 0.5, 0.4765], ["C", 0.5, 0.8333, 0.4765], ["C", 0.5, 0.3333, 0.4765], ["C", 0.6667, 0.6667, 0.4765], ["C", 0.8333, 0.0, 0.4765], ["C", 0.6667, 0.1667, 0.4765], ["C", 0.8333, 0.5, 0.4765], ["C", 0.0, 0.8333, 0.4765], ["C", 0.0, 0.3333, 0.4765], ["Si", 0.1667, 0.6667, 0.4351], ["Si", 0.3333, 0.0, 0.4351], ["Si", 0.1667, 0.1667, 0.4351], ["Si", 0.3333, 0.5, 0.4351], ["Si", 0.5, 0.8333, 0.4351], ["Si", 0.5, 0.3333, 0.4351], ["Si", 0.6667, 0.6667, 0.4351], ["Si", 0.8333, 0.0, 0.4351], ["Si", 0.6667, 0.1667, 0.4351], ["Si", 0.8333, 0.5, 0.4351], ["Si", 0.0, 0.8333, 0.4351], ["Si", 0.0, 0.3333, 0.4351], ["C", 1.0, 0.5, 0.4214], ["C", 0.1667, 0.8333, 0.4214], ["C", 0.0, 0.0, 0.4214], ["C", 0.1667, 0.3333, 0.4214], ["C", 0.3333, 0.6667, 0.4214], ["C", 0.3333, 0.1667, 0.4214], ["C", 0.5, 0.5, 0.4214], ["C", 0.6667, 0.8333, 0.4214], ["C", 0.5, 1.0, 0.4214], ["C", 0.6667, 0.3333, 0.4214], ["C", 0.8333, 0.6667, 0.4214], ["C", 0.8333, 0.1667, 0.4214], ["Si", 1.0, 0.5, 0.3799], ["Si", 0.1667, 0.8333, 0.3799], ["Si", 0.0, 0.0, 0.3799], ["Si", 0.1667, 0.3333, 0.3799], ["Si", 0.3333, 0.6667, 0.3799], ["Si", 0.3333, 0.1667, 0.3799], ["Si", 0.5, 0.5, 0.3799], ["Si", 0.6667, 0.8333, 0.3799], ["Si", 0.5, 1.0, 0.3799], ["Si", 0.6667, 0.3333, 0.3799], ["Si", 0.8333, 0.6667, 0.3799], ["Si", 0.8333, 0.1667, 0.3799], ["C", 0.1667, 0.6667, 0.3661], ["C", 0.3333, 0.0, 0.3661], ["C", 0.1667, 0.1667, 0.3661], ["C", 0.3333, 0.5, 0.3661], ["C", 0.5, 0.8333, 0.3661], ["C", 0.5, 0.3333, 0.3661], ["C", 0.6667, 0.6667, 0.3661], ["C", 0.8333, 0.0, 0.3661], ["C", 0.6667, 0.1667, 0.3661], ["C", 0.8333, 0.5, 0.3661], ["C", 0.0, 0.8333, 0.3661], ["C", 0.0, 0.3333, 0.3661], ["H", 0.1667, 0.6667, 0.3427], ["H", 0.3333, 0.0, 0.3427], ["H", 0.1667, 0.1667, 0.3427], ["H", 0.3333, 0.5, 0.3427], ["H", 0.5, 0.8333, 0.3427], ["H", 0.5, 0.3333, 0.3427], ["H", 0.6667, 0.6667, 0.3427], ["H", 0.8333, 0.0, 0.3427], ["H", 0.6667, 0.1667, 0.3427], ["H", 0.8333, 0.5, 0.3427], ["H", 0.0, 0.8333, 0.3427], ["H", 0.0, 0.3333, 0.3427], ["Si", 0.9992, 0.4963, 0.9989], ["Si", 0.1673, 0.8364, 0.9991], ["Si", 0.9992, 0.9968, 0.9993], ["Si", 0.1683, 0.3358, 0.0001], ["Si", 0.3342, 0.6665, 0.9997], ["Si", 0.3323, 0.1675, 0.9993], ["Si", 0.5008, 0.4997, 0.0014], ["Si", 0.6678, 0.8343, 0.0011], ["Si", 0.4996, 0.9994, 0.0001], ["Si", 0.6682, 0.3353, 1.0], ["Si", 0.838, 0.6692, 0.999], ["Si", 0.8373, 0.166, 0.9997], ["C", 0.1661, 0.6668, 0.012], ["C", 0.3339, 0.001, 0.0135], ["C", 0.1653, 0.1667, 0.0127], ["C", 0.334, 0.5006, 0.0143], ["C", 0.5, 0.8334, 0.0137], ["C", 0.5007, 0.3328, 0.0139], ["C", 0.6692, 0.6672, 0.0132], ["C", 0.8351, 0.0003, 0.014], ["C", 0.669, 0.1672, 0.0126], ["C", 0.8349, 0.5008, 0.013], ["C", 0.0016, 0.834, 0.0139], ["C", 0.0011, 0.3329, 0.0137], ["Si", 0.1662, 0.6667, 0.0544], ["Si", 0.3331, 1.0, 0.0549], ["Si", 0.1661, 0.1664, 0.0547], ["Si", 0.3331, 0.5, 0.0554], ["Si", 0.4996, 0.8332, 0.0552], ["Si", 0.5, 0.3329, 0.0552], ["Si", 0.6675, 0.6667, 0.055], ["Si", 0.834, 0.0003, 0.0552], ["Si", 0.6672, 0.1667, 0.0548], ["Si", 0.8337, 0.5003, 0.0548], ["Si", 0.0003, 0.8334, 0.055], ["Si", 0.0001, 0.3331, 0.0551], ["C", 0.1667, 0.5, 0.0689], ["C", 0.3333, 0.8333, 0.0689], ["C", 0.1667, 1.0, 0.0689], ["C", 0.3333, 0.3333, 0.0689], ["C", 0.5, 0.6667, 0.0689], ["C", 0.5, 0.1667, 0.0689], ["C", 0.6667, 0.5, 0.0689], ["C", 0.8333, 0.8333, 0.0689], ["C", 0.6667, 1.0, 0.0689], ["C", 0.8333, 0.3333, 0.0689], ["C", 0.0, 0.6667, 0.0689], ["C", 0.0, 0.1667, 0.0689], ["Si", 0.1667, 0.5, 0.1104], ["Si", 0.3333, 0.8333, 0.1104], ["Si", 0.1667, 1.0, 0.1104], ["Si", 0.3333, 0.3333, 0.1104], ["Si", 0.5, 0.6667, 0.1104], ["Si", 0.5, 0.1667, 0.1104], ["Si", 0.6667, 0.5, 0.1104], ["Si", 0.8333, 0.8333, 0.1104], ["Si", 0.6667, 1.0, 0.1104], ["Si", 0.8333, 0.3333, 0.1104], ["Si", 0.0, 0.6667, 0.1104], ["Si", 0.0, 0.1667, 0.1104], ["C", 0.1667, 0.6667, 0.1242], ["C", 0.3333, 0.0, 0.1242], ["C", 0.1667, 0.1667, 0.1242], ["C", 0.3333, 0.5, 0.1242], ["C", 0.5, 0.8333, 0.1242], ["C", 0.5, 0.3333, 0.1242], ["C", 0.6667, 0.6667, 0.1242], ["C", 0.8333, 0.0, 0.1242], ["C", 0.6667, 0.1667, 0.1242], ["C", 0.8333, 0.5, 0.1242], ["C", 0.0, 0.8333, 0.1242], ["C", 0.0, 0.3333, 0.1242], ["Si", 0.1667, 0.6667, 0.1656], ["Si", 0.3333, 0.0, 0.1656], ["Si", 0.1667, 0.1667, 0.1656], ["Si", 0.3333, 0.5, 0.1656], ["Si", 0.5, 0.8333, 0.1656], ["Si", 0.5, 0.3333, 0.1656], ["Si", 0.6667, 0.6667, 0.1656], ["Si", 0.8333, 0.0, 0.1656], ["Si", 0.6667, 0.1667, 0.1656], ["Si", 0.8333, 0.5, 0.1656], ["Si", 0.0, 0.8333, 0.1656], ["Si", 0.0, 0.3333, 0.1656], ["C", 1.0, 0.5, 0.1793], ["C", 0.1667, 0.8333, 0.1793], ["C", 0.0, 0.0, 0.1793], ["C", 0.1667, 0.3333, 0.1793], ["C", 0.3333, 0.6667, 0.1793], ["C", 0.3333, 0.1667, 0.1793], ["C", 0.5, 0.5, 0.1793], ["C", 0.6667, 0.8333, 0.1793], ["C", 0.5, 1.0, 0.1793], ["C", 0.6667, 0.3333, 0.1793], ["C", 0.8333, 0.6667, 0.1793], ["C", 0.8333, 0.1667, 0.1793], ["Si", 1.0, 0.5, 0.2208], ["Si", 0.1667, 0.8333, 0.2208], ["Si", 0.0, 0.0, 0.2208], ["Si", 0.1667, 0.3333, 0.2208], ["Si", 0.3333, 0.6667, 0.2208], ["Si", 0.3333, 0.1667, 0.2208], ["Si", 0.5, 0.5, 0.2208], ["Si", 0.6667, 0.8333, 0.2208], ["Si", 0.5, 1.0, 0.2208], ["Si", 0.6667, 0.3333, 0.2208], ["Si", 0.8333, 0.6667, 0.2208], ["Si", 0.8333, 0.1667, 0.2208], ["C", 0.1667, 0.6667, 0.2346], ["C", 0.3333, 0.0, 0.2346], ["C", 0.1667, 0.1667, 0.2346], ["C", 0.3333, 0.5, 0.2346], ["C", 0.5, 0.8333, 0.2346], ["C", 0.5, 0.3333, 0.2346], ["C", 0.6667, 0.6667, 0.2346], ["C", 0.8333, 0.0, 0.2346], ["C", 0.6667, 0.1667, 0.2346], ["C", 0.8333, 0.5, 0.2346], ["C", 0.0, 0.8333, 0.2346], ["C", 0.0, 0.3333, 0.2346], ["H", 0.1667, 0.6667, 0.258], ["H", 0.3333, 0.0, 0.258], ["H", 0.1667, 0.1667, 0.258], ["H", 0.3333, 0.5, 0.258], ["H", 0.5, 0.8333, 0.258], ["H", 0.5, 0.3333, 0.258], ["H", 0.6667, 0.6667, 0.258], ["H", 0.8333, 0.0, 0.258], ["H", 0.6667, 0.1667, 0.258], ["H", 0.8333, 0.5, 0.258], ["H", 0.0, 0.8333, 0.258], ["H", 0.0, 0.3333, 0.258], ["O", 0.7961, 0.8144, 0.709], ["Nb", 0.5665, 0.0346, 0.7639], ["O", 0.6462, 0.8244, 0.6364], ["Nb", 0.0087, 0.7215, 0.7955], ["O", 0.4072, 0.0321, 0.7489], ["In", 0.6478, 0.1538, 0.6657], ["O", 0.8691, 0.8728, 0.9132], ["O", 0.7678, 0.1623, 0.734], ["O", 0.8561, 0.1628, 0.963], ["O", 0.1713, 0.4552, 0.9121], ["O", 0.8387, 0.7792, 0.7987], ["O", 0.9609, 0.7562, 0.7518], ["Nb", 0.92, 0.3464, 0.726], ["O", 0.1074, 0.1333, 0.8379], ["O", 0.3274, 0.1733, 0.6381], ["O", 0.2872, 0.4578, 0.7971], ["Nb", 0.552, 0.4611, 0.8806], ["Nb", 0.4637, 0.8017, 0.6661], ["O", 0.6156, 0.8962, 0.7421], ["O", 0.0475, 0.7966, 0.8342], ["O", 0.3409, 0.6622, 0.9638], ["O", 0.2504, 0.6691, 0.8426], ["O", 0.1633, 0.849, 0.9628], ["O", 0.4304, 0.2668, 0.8583], ["O", 0.1332, 0.9604, 0.898], ["O", 0.9675, 0.6718, 0.6945], ["O", 0.9864, 0.6825, 0.9145], ["O", 0.8551, 0.4693, 0.7391], ["In", 0.2358, 0.0672, 0.7436], ["O", 0.5409, 0.6617, 0.797], ["O", 0.0692, 0.3436, 0.7482], ["O", 0.6495, 0.5711, 0.7514], ["O", 0.1579, 0.0146, 0.7867], ["O", 0.3825, 0.558, 0.7417], ["In", 0.6856, 0.3615, 0.8146], ["O", 0.6692, 0.3372, 0.6371], ["O", 0.6727, 0.2191, 0.8488], ["O", 0.1738, 0.3553, 0.9636], ["O", 0.676, 0.8482, 0.9653], ["O", 0.1116, 0.4535, 0.6993], ["In", 0.0097, 0.3345, 0.66], ["Nb", 0.5101, 0.1458, 0.8711], ["O", 0.8302, 0.6705, 0.6362], ["O", 0.8246, 0.9283, 0.845], ["O", 0.4529, 0.0289, 0.9056], ["O", 0.0039, 0.5013, 0.636], ["Nb", 0.799, 0.9939, 0.7154], ["O", 0.4986, 0.6738, 0.6855], ["In", 0.6895, 0.7117, 0.8348], ["Nb", 0.8228, 0.6247, 0.7267], ["Nb", 0.9972, 0.334, 0.9322], ["O", 0.4967, 0.0014, 0.9639], ["O", 0.6662, 0.3376, 0.9636], ["Nb", 0.4285, 0.4563, 0.7762], ["O", 0.4919, 0.5897, 0.8609], ["O", 0.6803, 0.5128, 0.8455], ["O", 0.3278, 0.1715, 0.9638], ["In", 0.4336, 0.8419, 0.9308], ["O", 0.8824, 0.9994, 0.7594], ["O", 0.1595, 0.0097, 0.7013], ["O", 0.8433, 0.3382, 0.6857], ["O", 0.9858, 0.4713, 0.9631], ["In", 0.1901, 0.8156, 0.8663], ["O", 0.1712, 0.7166, 0.7842], ["O", 0.3785, 0.3893, 0.9079], ["O", 0.9857, 0.978, 0.9632], ["O", 0.6576, 0.9603, 0.914], ["O", 0.268, 0.7489, 0.8997], ["In", 0.8042, 0.501, 0.9331], ["O", 0.8547, 0.6762, 0.9632], ["In", 0.1663, 0.841, 0.6808], ["O", 0.8263, 0.1755, 0.637], ["O", 0.6634, 0.9753, 0.6859], ["In", 0.6991, 0.7833, 0.765], ["In", 0.1444, 0.1328, 0.6657], ["O", 0.8674, 0.3608, 0.9128], ["Nb", 0.3557, 0.4922, 0.9382], ["O", 0.1609, 0.3148, 0.6369], ["In", 0.4877, 0.1744, 0.94], ["In", 0.3171, 0.6052, 0.8781], ["Nb", 0.0337, 0.8497, 0.9327], ["In", 0.8484, 0.5167, 0.6612], ["O", 0.6866, 0.5248, 0.6896], ["O", 0.3378, 0.8169, 0.691], ["O", 0.9909, 0.9932, 0.6376], ["Nb", 0.8035, 0.9783, 0.9358], ["O", 0.4952, 0.9006, 0.7936], ["O", 0.581, 0.3046, 0.9019], ["O", 0.663, 0.2036, 0.7851], ["O", 0.689, 0.5727, 0.9066], ["O", 0.4705, 0.3271, 0.798], ["O", 0.1594, 0.8293, 0.6371], ["In", 0.6828, 0.6921, 0.6644], ["In", 0.4861, 0.3378, 0.6681], ["O", 0.5035, 0.9825, 0.6373], ["O", 0.4912, 0.4969, 0.9654], ["In", 0.2946, 0.1433, 0.8217], ["O", 0.5161, 0.5024, 0.6379], ["O", 0.9657, 0.1544, 0.9124], ["Nb", 0.2391, 0.406, 0.7218], ["O", 0.5103, 0.1887, 0.6903], ["O", 0.967, 0.1514, 0.697], ["O", 0.2968, 0.2895, 0.7495], ["O", 0.8807, 0.5311, 0.8006], ["In", 0.9625, 0.0096, 0.8035], ["O", 0.4571, 0.6628, 0.9165], ["In", 0.991, 0.0254, 0.8761], ["O", 0.2936, 0.3251, 0.6905], ["O", 0.3548, 0.0085, 0.8458], ["O", 0.3378, 0.6776, 0.6362], ["In", 0.3361, 0.6863, 0.8017]]}, "definitions": "The barrier for holes is the channel's valence edge less the insulator's, and that for electrons is the insulator's conduction edge less the channel's. By our own rule, the glass's valence edge passes over one filled level for every 20 anions, which in oxides usually puts it 0.2 to 0.7 eV under the highest, and with nitrogen can put it further. Its conduction edge passes over up to as many empty levels that are spread over fewer than ten atoms.", "run_times": ["r²SCAN and HSE06 on the channel's crystal (8 atoms): 8 s on 16 vCPUs (Intel Xeon).", "melt, quench and vibrations of the glass with PET-MAD, 6 runs (110 atoms): 2,254 to 3,776 s each on 4 vCPUs (AMD EPYC).", "r²SCAN relaxation of the glass in the DFT code, 6 runs (110 atoms): 242 to 1,041 s each on 16 vCPUs (Intel Xeon).", "levels of the glass in the DFT code, once with HSE06 and twice with dielectric-dependent PBE0, 6 runs (110 atoms): 307 to 687 s each on 16 vCPUs (AMD EPYC, Intel Xeon).", "melt and quench of the insulator on the channel with PET-MAD, 10 runs (279 atoms): 1,033 to 1,771 s each on 16 vCPUs (AMD EPYC, Intel Xeon).", "r²SCAN relaxation of the stack in the DFT code, 10 runs (375 atoms): 242 to 481 s each on 16 vCPUs (Intel Xeon)."]}